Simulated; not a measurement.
{"material": "amorphous Zr₀.₇Tm₀.₃O₁.₈₅ on 4H-SiC", "family": "amorphous insulators on GaN and silicon carbide", "design": {"channel": "4H-SiC", "host": "Zr", "guest": "Tm", "share": 0.3, "nitrogen": 0}, "what": "one cell of amorphous Zr₀.₇Tm₀.₃O₁.₈₅", "formula": "Tm10Zr24O63", "method": "Quenched from the melt with the learned potential PET-MAD, which also gave the vibrations, and relaxed with its cell in r²SCAN (our DFT code). The gap with vibrations is from one snapshot, so its difference from the gap at rest is noisy. A gap is at Γ. It passes over one filled level for every 20 anions, and up to as many empty ones that are spread over fewer than ten atoms. The optical permittivity is from r²SCAN in VASP.", "check_against_measurements": {"summary": "Barriers for holes were compared with 18 photoemission values from three groups, mostly of simple oxides on GaN. A change of insulator within one group's values was 0.63 eV off, against 1.03 eV for predicting no change, but among the metal oxides alone it was hardly better than predicting no change. Barriers for electrons failed the same check (1.6 eV off, no better than no change), and oxynitrides, the interface's own dipole and the other properties are unchecked.", "properties": {"barrier for holes": {"bar": "missed, with an error in a change of 0.63 eV, where 0.5 was allowed and predicting no change gives 1.03", "least_change_taken_as_resolved": "0.65 eV"}}, "failed": {"barrier for electrons": "an error in a change of 1.63 eV, against a bar of 0.50 and 1.60 for predicting no change"}}, "known_limit": "Against 12 measured cases on GaN and SiC, ten of this method's conduction edges were within about 0.8 eV, as often high as low. MgO's was about 3 eV too low, and that of an oxide of Al and Ti 1.5 eV too high. So a change in the barrier for electrons between insulators was no better than predicting none. Where our DFT code holds a lanthanide's 4f shell in the core, it uses pslibrary's PAW files with an added f projector. That projector was set by agreement with VASP, so a repeat in VASP isn't wholly independent.", "caveats": ["The learned potential treated Tm as Lu. DFT has Tm with its 4f shell in the core, so the edges leave out any 4f levels.", "By our own rule, a cell is partly crystallised if its cations' strongest Bragg peak is over half a perfect crystal's. Glassy ones have 0.15 to 0.4 of it, and some lie between.", "The hybrid's gaps of these glasses can miss those of real films by about 2 eV either way. Silica's is 9.9 eV against a measured 8.9 (Afanas'ev and Stesmans, 2000), and MgO's barriers on GaN are 2.3 eV for holes and 0.1 for electrons, against a measured 1.2 and 2.8 (Supardan and colleagues, 2019)."], "quench_ps": 14.1, "partly_crystallised": false, "density_g_cm3": 6.503, "optical_permittivity_zz": 4.503, "gap_ev": {"r2scan": 4.289, "hse06": 5.361, "dielectric_dependent_pbe0": 5.864, "dielectric_dependent_pbe0_with_vibrations": 5.754}, "cations": {"Tm": {"anions_around": 7.2, "median_bond_angstrom": 2.247}, "Zr": {"anions_around": 6.625, "median_bond_angstrom": 2.135}}, "largest_force_left_ev_angstrom": 0.038, "structure_from_learned_potential": {"lattice_angstrom": [[10.904, 0.0, 0.0], [0.0, 10.904, 0.0], [0.0, 0.0, 10.904]], "sites_fractional": [["O", 0.1382, 0.559, 0.866], ["Zr", 0.865, 0.6915, 0.8539], ["O", 0.0353, 0.3592, 0.6627], ["O", 0.5737, 0.5594, 0.6522], ["Zr", 0.7373, 0.5328, 0.0686], ["Zr", 0.3093, 0.8379, 0.0319], ["O", 0.1673, 0.8625, 0.68], ["Zr", 0.2346, 0.3851, 0.2938], ["O", 0.5611, 0.4767, 0.0815], ["O", 0.3328, 0.7571, 0.8608], ["Tm", 0.8924, 0.01, 0.788], ["O", 0.5242, 0.928, 0.9293], ["O", 0.2252, 0.9802, 0.9419], ["O", 0.7661, 0.9717, 0.9652], ["O", 0.2154, 0.3646, 0.0067], ["Tm", 0.4868, 0.6065, 0.2184], ["Zr", 0.0482, 0.8597, 0.536], ["Zr", 0.8508, 0.2323, 0.0143], ["O", 0.0495, 0.0707, 0.6924], ["Zr", 0.4088, 0.38, 0.0312], ["O", 0.3656, 0.7111, 0.6268], ["O", 0.6334, 0.488, 0.4106], ["O", 0.7315, 0.4352, 0.8823], ["Tm", 0.1688, 0.1626, 0.0388], ["O", 0.8108, 0.2569, 0.3703], ["O", 0.7444, 0.7283, 0.4745], ["O", 0.5812, 0.2127, 0.2955], ["O", 0.4196, 0.6779, 0.3816], ["O", 0.3334, 0.9592, 0.1843], ["Zr", 0.6384, 0.3105, 0.4474], ["O", 0.399, 0.2015, 0.0737], ["O", 0.3891, 0.0423, 0.4112], ["Tm", 0.3918, 0.8397, 0.4785], ["O", 0.0887, 0.9995, 0.1646], ["O", 0.9924, 0.7597, 0.368], ["O", 0.2057, 0.5432, 0.4146], ["O", 0.2666, 0.1758, 0.6096], ["O", 0.1816, 0.7382, 0.1051], ["O", 0.4956, 0.3194, 0.5727], ["Zr", 0.8211, 0.7327, 0.3061], ["Zr", 0.2165, 0.6796, 0.733], ["Tm", 0.5717, 0.383, 0.7532], ["Tm", 0.0852, 0.1958, 0.5496], ["O", 0.2461, 0.5022, 0.6477], ["O", 0.5248, 0.1827, 0.7605], ["O", 0.078, 0.3394, 0.4066], ["Zr", 0.4498, 0.1333, 0.5885], ["O", 0.6325, 0.1021, 0.5061], ["Zr", 0.6407, 0.8437, 0.066], ["Zr", 0.4455, 0.1042, 0.2253], ["O", 0.4677, 0.7595, 0.0962], ["O", 0.9741, 0.3596, 0.9142], ["O", 0.9598, 0.8441, 0.8922], ["O", 0.8264, 0.8391, 0.1512], ["O", 0.3321, 0.4924, 0.1623], ["O", 0.8577, 0.572, 0.709], ["O", 0.3873, 0.3896, 0.3777], ["Zr", 0.7151, 0.9268, 0.55], ["Tm", 0.156, 0.6864, 0.2874], ["O", 0.6975, 0.9776, 0.7322], ["O", 0.7369, 0.3674, 0.6153], ["O", 0.9125, 0.5914, 0.993], ["Tm", 0.4056, 0.5304, 0.5202], ["O", 0.8548, 0.0998, 0.1553], ["O", 0.9011, 0.5022, 0.4574], ["O", 0.0623, 0.0329, 0.4429], ["O", 0.0834, 0.5095, 0.2149], ["Tm", 0.4916, 0.8154, 0.7578], ["Zr", 0.223, 0.0334, 0.7629], ["O", 0.0697, 0.6747, 0.601], ["O", 0.8113, 0.198, 0.813], ["O", 0.7885, 0.942, 0.3757], ["O", 0.2088, 0.8461, 0.4034], ["O", 0.0189, 0.3005, 0.1394], ["Zr", 0.7337, 0.5632, 0.5563], ["O", 0.2146, 0.1934, 0.8496], ["Zr", 0.736, 0.0921, 0.2885], ["O", 0.598, 0.9915, 0.1915], ["Zr", 0.0697, 0.5012, 0.5359], ["O", 0.405, 0.413, 0.8522], ["O", 0.8508, 0.5644, 0.2317], ["O", 0.6663, 0.683, 0.1819], ["O", 0.5613, 0.8429, 0.5734], ["Zr", 0.1935, 0.0146, 0.3115], ["Zr", 0.9218, 0.3941, 0.2832], ["Zr", 0.8632, 0.3739, 0.7621], ["Zr", 0.0691, 0.478, 0.0294], ["O", 0.7973, 0.3708, 0.1335], ["Tm", 0.2103, 0.3778, 0.7979], ["O", 0.8877, 0.882, 0.6245], ["O", 0.2473, 0.1897, 0.2599], ["O", 0.9862, 0.0993, 0.9571], ["O", 0.6653, 0.2024, 0.0055], ["Zr", 0.6247, 0.0814, 0.8785], ["O", 0.7007, 0.7093, 0.929], ["Zr", 0.9434, 0.9479, 0.0608], ["O", 0.3932, 0.9775, 0.6867]]}, "structure_after_r2scan": {"lattice_angstrom": [[10.876, 0.382, -0.24], [0.382, 10.777, -0.068], [-0.24, -0.068, 10.664]], "sites_fractional": [["O", 0.1315, 0.5573, 0.8671], ["Zr", 0.8386, 0.7369, 0.8267], ["O", 0.026, 0.3704, 0.6486], ["O", 0.5613, 0.5607, 0.6845], ["Zr", 0.7443, 0.5429, 0.0399], ["Zr", 0.3237, 0.8516, 0.0378], ["O", 0.1429, 0.857, 0.7004], ["Zr", 0.2219, 0.373, 0.2523], ["O", 0.5631, 0.5015, 0.0571], ["O", 0.3321, 0.7276, 0.8835], ["Tm", 0.881, 0.0323, 0.7867], ["O", 0.5093, 0.9116, 0.9496], ["O", 0.233, 0.9823, 0.9258], ["O", 0.7462, 0.0438, 0.9772], ["O", 0.2356, 0.3583, 0.021], ["Tm", 0.5119, 0.5846, 0.2385], ["Zr", 0.0299, 0.8779, 0.5245], ["Zr", 0.8081, 0.2387, 0.9916], ["O", 0.0228, 0.054, 0.6548], ["Zr", 0.4444, 0.3595, 0.0299], ["O", 0.3576, 0.6992, 0.6419], ["O", 0.5997, 0.4907, 0.4114], ["O", 0.7325, 0.4485, 0.8758], ["Tm", 0.1555, 0.1642, 0.0274], ["O", 0.8333, 0.2471, 0.4029], ["O", 0.7408, 0.7323, 0.4465], ["O", 0.6257, 0.2181, 0.2747], ["O", 0.3995, 0.6686, 0.3875], ["O", 0.3576, 0.9841, 0.1653], ["Zr", 0.6234, 0.2997, 0.4503], ["O", 0.447, 0.1727, 0.0568], ["O", 0.3869, 0.0161, 0.4067], ["Tm", 0.4006, 0.8382, 0.5077], ["O", 0.0884, 0.0168, 0.1467], ["O", 0.0087, 0.7663, 0.3535], ["O", 0.2303, 0.4986, 0.4108], ["O", 0.2357, 0.1814, 0.5923], ["O", 0.2149, 0.8107, 0.1773], ["O", 0.4889, 0.3376, 0.5842], ["Zr", 0.8531, 0.6956, 0.303], ["Zr", 0.2049, 0.6792, 0.7409], ["Tm", 0.5844, 0.3578, 0.764], ["Tm", 0.037, 0.1946, 0.5185], ["O", 0.2357, 0.4986, 0.6503], ["O", 0.4986, 0.1681, 0.7441], ["O", 0.0742, 0.3416, 0.3908], ["Zr", 0.4139, 0.1494, 0.5626], ["O", 0.6341, 0.0911, 0.5007], ["Zr", 0.6269, 0.8421, 0.1022], ["Zr", 0.4555, 0.1231, 0.2451], ["O", 0.4754, 0.756, 0.1323], ["O", 0.9629, 0.3608, 0.9237], ["O", 0.9327, 0.8688, 0.9125], ["O", 0.82, 0.8621, 0.1786], ["O", 0.396, 0.4251, 0.2079], ["O", 0.8369, 0.5912, 0.6931], ["O", 0.4342, 0.2464, 0.3943], ["Zr", 0.711, 0.9149, 0.5681], ["Tm", 0.1977, 0.6845, 0.3206], ["O", 0.688, 0.9761, 0.7487], ["O", 0.7318, 0.3893, 0.6043], ["O", 0.9053, 0.6131, 0.9499], ["Tm", 0.3962, 0.523, 0.5383], ["O", 0.8563, 0.1326, 0.1709], ["O", 0.8989, 0.5237, 0.4149], ["O", 0.0683, 0.0364, 0.4072], ["O", 0.1583, 0.5487, 0.176], ["Tm", 0.504, 0.7372, 0.7898], ["Zr", 0.2126, 0.0302, 0.7413], ["O", 0.075, 0.6765, 0.573], ["O", 0.8023, 0.2266, 0.7852], ["O", 0.8463, 0.9605, 0.4469], ["O", 0.2128, 0.8509, 0.4408], ["O", 0.0475, 0.3347, 0.1547], ["Zr", 0.6949, 0.5853, 0.5603], ["O", 0.1776, 0.1921, 0.8315], ["Zr", 0.7611, 0.0774, 0.3119], ["O", 0.6089, 0.9821, 0.2333], ["Zr", 0.0766, 0.4969, 0.5227], ["O", 0.4088, 0.4043, 0.8498], ["O", 0.906, 0.5509, 0.1745], ["O", 0.6897, 0.6692, 0.1872], ["O", 0.5877, 0.7845, 0.6092], ["Zr", 0.2123, 0.9852, 0.2925], ["Zr", 0.9097, 0.3749, 0.2793], ["Zr", 0.8704, 0.3986, 0.7542], ["Zr", 0.0534, 0.4972, 0.0285], ["O", 0.7812, 0.3707, 0.1281], ["Tm", 0.2192, 0.3744, 0.8054], ["O", 0.8757, 0.8498, 0.6617], ["O", 0.2513, 0.184, 0.2348], ["O", 0.9661, 0.1147, 0.9547], ["O", 0.6176, 0.2583, 0.9485], ["Zr", 0.5741, 0.0766, 0.8901], ["O", 0.6809, 0.724, 0.9225], ["Zr", 0.9285, 0.9714, 0.0765], ["O", 0.3774, 0.974, 0.6634]]}, "run_times": ["r²SCAN and HSE06 on the channel's crystal in our DFT code (8 atoms): 8 s on 16 vCPUs (Intel Xeon).", "melt, quench and vibrations of the glass with PET-MAD, 6 runs (97 atoms): 1,408 to 1,802 s each on 4 vCPUs (AMD EPYC).", "r²SCAN relaxation of the glass in our DFT code, 6 runs (97 atoms): 163 to 649 s each on 16 vCPUs (Intel Xeon).", "levels of the glass in our DFT code, once with HSE06 and twice with dielectric-dependent PBE0, 6 runs (97 atoms): 340 to 589 s each on 16 vCPUs (Intel Xeon).", "melt and quench of the insulator on the channel with PET-MAD, 10 runs (274 atoms): 843 to 2,779 s each on 16 vCPUs (AMD EPYC, Intel Xeon).", "r²SCAN relaxation of the stack in our DFT code, 10 runs (370 atoms): 366 to 692 s each on 16 vCPUs (Intel Xeon)."]}